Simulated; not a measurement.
{"formula": "K3PoS2", "space_group": "P-62m", "property": "band gap", "method": {"name": "HSE06, without phonons or spin–orbit coupling", "program": "dft", "known_error": "In our tests HSE06 closed several narrow gaps, of up to 0.3 eV, and an optical one of 0.75 eV. A zero can also be false where the real crystal has a lower symmetry."}, "notes": ["The calculation keeps the crystal's symmetry, so it could miss a gap that needs orbitals or charges to order, or atoms to pair.", "The remaining notes are on the crystal's structure and ground state.", "Nearly all the compounds of Po from which the hull is built are copies of like elements' compounds, so a missing competing phase is likelier than usual."], "caution": "Some of these results are doubtful; see the notes after them.", "structure": {"cell": {"a": 8.883, "c": 6.238}, "sites": [["K", "3f", 0.3494, 0, 0], ["K", "3g", 0.6237, 0, 0.5], ["Po", "2e", 0, 0, 0.253], ["S", "4h", "1/3", "2/3", 0.1727]], "relaxed_in": "r²SCAN+rVV10", "starting_structure": "a guess, made by putting other elements into another crystal's structure, with its cell estimated from like compounds, by learned potentials and a fit to DFT's volumes"}, "values": {"band_gap_eV": 0.0}, "ground_state": {"method": "r²SCAN+rVV10", "program": "dft", "energy_above_hull_meV_per_atom": 58, "band_gap_eV": 0.0, "band_gap_with_spin_orbit_eV": 0.0, "magnetic_order": "ferromagnetic", "kind_of_order_is_decided_in_this_method": false}, "notes_on_the_results": {"notes": ["HSE06 loses the moments that r²SCAN+rVV10 has, so its result is for a state without any.", "The valence and conduction bands overlap, by at least 0.12 eV.", "The remaining notes are on the crystal's structure and ground state.", "The magnetic order is undecided, since no order with opposed spins was tried. DFT often gives a metal weak moments that the real one lacks, so this one's may not be real.", "Spin–orbit coupling takes the ground state's density of states at the Fermi level from 0.24 to 0.09 per eV per atom."]}, "run_times": {"this_property": ["HSE06 single point with band energies (12 atoms, 45 k-points, bands at 4 k-points, spin-polarised): 2.9 min on 16 vCPUs (Intel Xeon)."]}}